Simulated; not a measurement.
{"formula": "Na3HoSi2O7", "space_group": "P6_3/m", "property": "band gap under pressure", "method": {"name": "r²SCAN, from cells of slightly less and more volume with the shape and atoms relaxed, at 0 K", "program": "our DFT code", "known_error": "In our tests of r²SCAN on nine mostly stiff crystals without moments, the gap's dE/d ln V was on average 1.0 eV from the measured one and its dE/dP 7 meV per GPa, though a soft crystal's error per GPa can be many times that; none of those tests used our PAW files with 4f in the core."}, "notes": ["With 4f held in the core, the band edges are those of the other electrons, and the real crystal may have a 4f level between them.", "The remaining notes are on the crystal's structure and ground state.", "Ho is calculated as trivalent, with its 4f electrons held in the core, so their moment and levels are left out. Its PAW file is pslibrary's, regenerated with an added f projector that was set by agreement with VASP.", "The gap in r²SCAN is usually too narrow, but the 4f levels that are left out, above all Pr's and Tb's, can really lie inside a wide gap, and make the real one narrower still."], "caution": "Some of these results are doubtful; see the notes after them.", "values": {"gap_slope_with_pressure_meV_per_GPa": 60.5, "gap_slope_with_log_volume_eV": -4.7, "least_direct_gap_slope_with_log_volume_eV": -4.5, "hydrostatic_bulk_modulus_GPa": 77.7}, "structure": {"cell": {"a": 9.393, "c": 13.703}, "sites": [["Na", "2b", 0, 0, 0], ["Na", "2c", "1/3", "2/3", 0.25], ["Na", "2d", "2/3", "1/3", 0.25], ["Na", "12i", 0.0144, 0.3311, 0.0878], ["Ho", "2a", 0, 0, 0.25], ["Ho", "4f", "1/3", "2/3", 0.0195], ["Si", "12i", 0.0183, 0.3457, 0.6406], ["O", "6h", 0.4174, 0.3153, 0.25], ["O", "12i", 0.0498, 0.8505, 0.1394], ["O", "12i", 0.1246, 0.6096, 0.1215], ["O", "12i", 0.1702, 0.44, 0.5645]], "relaxed_in": "r²SCAN", "starting_structure": "a measured one from the Crystallography Open Database"}, "ground_state": {"method": "r²SCAN", "program": "our DFT code", "energy_above_hull_meV_per_atom": 11, "band_gap_eV": 4.62, "magnetic_order_without_4f_moments": "none"}, "notes_on_the_results": {"notes": ["With 2% less and more volume (steps of 0.02 in ln V), and the shape and atoms relaxed, the pressure changes by +1.60 and −1.51 GPa, which is a bulk modulus of 77.7 GPa. Each 1% of volume changes a by 0.30% and c by 0.39%.", "The r²SCAN gap changes by +93 meV when squeezed and by −95 meV when stretched, so dE/d ln V is −4.70 eV and dE/dP is 60.5 meV per GPa.", "The least direct gap changes by +90 meV when squeezed and by −90 meV when stretched, so its dE/d ln V is −4.50 eV and its dE/dP is 57.9 meV per GPa.", "Its elastic constants didn't settle whether the structure is mechanically stable, and these results are for it with its symmetry kept."]}, "run_times": {"this_property": ["Our DFT code, r²SCAN relaxation in a fixed cell, 5 runs (78 atoms, 48 k-points): from 61 s (2 steps) to 1.7 min (6 steps) on 16 vCPUs (Intel Xeon), summing to 6.7 min.", "Our DFT code, r²SCAN single point with band energies, 3 runs (78 atoms, 18 k-points, bands at 28 k-points): 36 to 46 s each on 16 vCPUs (Intel Xeon), summing to 2.0 min.", "Together these used 2.3 vCPU-hours."]}}